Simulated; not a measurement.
{"formula": "HfTiGa2", "space_group": "I4_1md", "property": "altermagnetism and spin splitting", "method": {"name": "r²SCAN", "program": "dft", "known_error": "Its classing of a given order agreed with a second analysis for all 137 antiferromagnets in our tests, so it is as sure as the calculated order and structure."}, "notes": ["The values leave out spin–orbit coupling."], "caution": "The crystal's structure or ground state is in some doubt; see the notes after the results.", "structure": {"cell": {"a": 3.764, "c": 19.77}, "sites": [["Hf", "4a", 0, 0, 0], ["Ti", "4a", 0, 0, 0.3934], ["Ga", "4a", 0, 0, 0.5315], ["Ga", "4a", 0, 0, 0.8638]], "relaxed_in": "r²SCAN", "starting_structure": "a calculated one from the Open Quantum Materials Database"}, "values": {"is_altermagnet": false, "largest_spin_moment_within_a_sphere_μB": 0.52}, "ground_state": {"method": "r²SCAN", "program": "dft", "energy_above_hull_meV_per_atom": 42, "magnetic_order": "antiferromagnetic"}, "notes_on_the_results": {"notes": ["In the calculated order, spins are opposed in all of the Ti–Ti pairs at 3.76 Å and in half at 5.29 Å. The real crystal's pattern can be another.", "It isn't an altermagnet, since a translation takes one spin's atoms to the other's, which makes the two spins' bands the same at every k-point. None of the orders that were searched is one.", "The remaining notes are on the crystal's structure and ground state.", "Only some starts reach its moments, and DFT often gives such a metal moments that the real one lacks, so this one's may not be real."]}}